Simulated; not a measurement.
{"material": "ZrCr₂ on O-terminated diamond(111)", "family": "contacts to diamond", "design": {"semiconductor": "diamond", "face": "(111)", "contact": "ZrCr2", "termination": "O"}, "name": "ZrCr₂ on O-terminated diamond(111)", "semiconductor": "diamond", "semiconductor_face": "(111)", "contact": "ZrCr2", "contact_structure": "relaxed from COD 1524738", "contact_space_group": "Fd-3m", "spin": "none, so any magnetic order is left out", "terminating_element": "O", "segregated_element": null, "method": "Periodic cells of alternating semiconductor and contact, each with two interfaces and its own orientation of the contact, which takes the strain. The learned potential PET-MAD chose each cell's endings and arrangement. Our DFT code then relaxed all but the semiconductor's middle in r²SCAN (PAW, 480 eV). A barrier joins r²SCAN's Fermi level to the bulk's HSE06 band edges through the electrostatic potential in that middle, with spin–orbit coupling in the valence edge. It and the interface energy are means of the cell's two interfaces. The interface energy is against the bulk semiconductor and the strained contact, whose strain energy is the learned potential's, at the chemical potentials given, which are in the middle of any range that is left free, and against the pure element for any added atoms. That with no reservoir has each cell at the potentials that favour it least, of those that the two crystals allow. A relaxation has settled once its forces are under 0.12 eV/Å and the next step promises under 0.03 eV, or once they are under 0.35 eV/Å and two steps have gained under 0.03 eV.", "check_against_measurements": {"summary": "This method failed its comparison with measurements on such contacts. Against published hole barriers of 38 contacts on bare or terminated diamond, it was 0.62 eV off (root mean square), and 0.31 eV too high on average. The difference between two contacts or terminations was 0.66 eV off, which ties with the 0.67 eV of predicting none. Compounds and interface energies are unchecked. That comparison came before terminated faces were made to keep their order, and a rerun of most of those cases was no better. The calculated gap is 5.30 eV, against a measured 5.47 (as quoted by Baumann and Nemanich, Journal of Applied Physics 83, 2072, 1998). So these values are this method's, and aren't known to be a real contact's.", "properties": {}}, "notes": ["the interface energy includes the added atoms' binding, against their own gas or crystal, so it can be negative", "every interface is clean and at 0 K; the search lets the outer 3 to 4 Å of each crystal mix, which for a reactive metal can take up most or all of the contact, as that may be only 11 Å thick", "the search is short and can miss the lowest arrangement, and the barriers have no image lowering or band bending", "the k-mesh is shifted to leave out the zone's centre, so states at a band's very edge aren't sampled; a negative barrier means that the Fermi level lies in the band, and its size is rough", "VASP supplied the band edges' small steps from the k-mesh to the true extrema, and the spin–orbit shift", "each face has one terminating atom for each of its outer atoms, and the search favoured arrangements that keep that layer on it under the contact"], "electron_barrier_eV": 3.87, "hole_barrier_eV": 1.43, "hse06_band_gap_eV": 5.3, "interface_energy_J_per_m2": -4.64, "interface_energy_with_no_reservoir_J_per_m2": -4.64, "values_are": "means over the cells", "cells_without_a_result": 0, "barrier_standard_error_eV": 0.37, "barrier_standard_error_is": "from the 0.52 eV by which such a contact's cells usually scatter", "chemical_potentials_against_the_elements_eV": {"C": 0.0, "Zr": 0.0, "Cr": 0.0}, "cells": [{"contact_face": "(111)", "contact_strains_percent": [0.2, 0.2], "area_angstrom2": 22.0, "formula": "C72Cr13O8Zr8", "electron_barrier_eV": 3.92, "hole_barrier_eV": 1.37, "interface_energy_J_per_m2": -4.68, "k_mesh": [6, 6, 1], "largest_force_eV_per_angstrom": 0.256, "relaxation_settled": true, "thickest_mixed_layer_angstrom": 0.0, "contact_atoms": 21, "contact_atoms_over_3.6_angstrom_from_the_semiconductors": 15, "structure_from_the_learned_potential": {"lattice_angstrom": [[5.035, 0.0, 0.0], [-2.518, 4.361, 0.0], [-0.246, -1.31, 35.79]], "species": ["Cr", "Cr", "Cr", "Zr", "Cr", "Zr", "O", "O", "O", "O", "C", "C", "C", "C", "C", "C", "C", "C", "C", "C", "C", "C", "C", "C", "C", "C", "C", "C", "C", "C", "C", "C", "C", "C", "C", "C", "C", "C", "C", "C", "C", "C", "C", "C", "C", "C", "C", "C", "C", "C", "C", "C", "C", "C", "C", "C", "C", "C", "C", "C", "C", "C", "C", "C", "C", "C", "C", "C", "C", "C", "C", "C", "C", "C", "C", "C", "C", "C", "C", "C", "C", "C", "O", "O", "O", "O", "Zr", "Cr", "Zr", "Cr", "Cr", "Cr", "Zr", "Cr", "Zr", "Cr", "Cr", "Cr", "Zr", "Cr", "Zr"], "cartesian_positions_angstrom": [[1.647, 1.957, -14.84], [0.364, 4.149, -14.772], [-0.895, 1.97, -14.776], [-2.184, 4.176, -13.21], [0.419, 2.679, -12.648], [2.809, 1.296, -12.372], [2.147, 3.122, -11.407], [0.893, 0.948, -11.409], [-0.339, 3.099, -10.974], [3.304, 0.999, -10.577], [1.822, 3.312, -10.021], [0.563, 1.135, -10.024], [0.424, 2.668, -9.909], [4.228, 0.469, -9.808], [2.476, 2.919, -8.566], [1.218, 0.756, -8.566], [0.008, 2.896, -8.445], [3.83, 0.694, -8.377], [-1.28, 3.648, -8.092], [2.507, 1.454, -8.085], [1.255, 3.62, -7.875], [0.005, 1.459, -7.864], [-1.278, 3.64, -6.461], [2.511, 1.458, -6.462], [1.256, 3.62, -6.387], [0.004, 1.455, -6.376], [2.503, 0.002, -5.934], [3.764, 2.189, -5.922], [-2.521, 4.355, -5.89], [1.265, 2.172, -5.889], [-1.268, 2.188, -4.369], [2.509, 0.004, -4.382], [-2.515, 4.358, -4.36], [1.261, 2.174, -4.365], [1.258, 0.726, -3.848], [-0.0, 2.91, -3.859], [3.772, 0.727, -3.862], [2.51, 2.907, -3.848], [1.259, 0.727, -2.313], [0.0, 2.907, -2.313], [3.777, 0.727, -2.313], [2.518, 2.907, -2.313], [2.518, 1.454, -1.799], [1.259, 3.634, -1.799], [0.0, 1.454, -1.799], [-1.259, 3.634, -1.799], [2.518, 1.454, -0.257], [1.259, 3.634, -0.257], [0.0, 1.454, -0.257], [-1.259, 3.634, -0.257], [-1.259, 2.18, 0.257], [-2.518, 4.361, 0.257], [1.259, 2.18, 0.257], [0.0, 4.361, 0.257], [-1.259, 2.18, 1.799], [-2.518, 4.361, 1.799], [1.259, 2.18, 1.799], [0.0, 4.361, 1.799], [0.0, 2.907, 2.313], [1.259, 0.727, 2.313], [2.518, 2.907, 2.313], [3.777, 0.727, 2.313], [-0.007, 2.91, 3.844], [1.263, 0.722, 3.864], [2.518, 2.903, 3.87], [3.772, 0.733, 3.846], [0.002, 1.455, 4.333], [1.252, 3.637, 4.339], [-1.26, 3.632, 4.397], [2.516, 1.45, 4.401], [0.002, 1.456, 5.816], [1.254, 3.639, 5.83], [-1.254, 3.639, 6.01], [2.524, 1.452, 6.015], [5.0, 0.02, 6.395], [1.229, 2.204, 6.394], [-1.23, 2.171, 6.458], [0.025, 4.348, 6.487], [4.522, 0.306, 7.833], [0.742, 2.474, 7.834], [-0.649, 1.831, 7.864], [0.599, 4.015, 7.953], [-2.329, 4.351, 8.954], [1.368, 2.023, 8.956], [-1.071, 2.069, 9.137], [0.15, 4.281, 9.21], [2.594, 2.868, 10.332], [0.151, 1.372, 10.526], [0.112, 4.3, 11.207], [-1.142, 2.115, 12.725], [1.378, 2.11, 12.734], [-2.397, 4.293, 12.739], [0.121, 4.294, 14.278], [2.638, 2.84, 14.817], [0.118, 1.388, 15.312], [-1.145, 3.566, 16.868], [1.372, 3.57, 16.878], [2.634, 1.389, 16.87], [0.12, 1.386, 18.43], [0.119, 4.292, 18.931], [2.639, 2.839, 19.465]]}, "structure_relaxed_in_r2scan": {"lattice_angstrom": [[5.035, 0.0, 0.0], [-2.518, 4.361, 0.0], [-0.305, -1.281, 35.686]], "species": ["Cr", "Cr", "Cr", "Zr", "Cr", "Zr", "O", "O", "O", "O", "C", "C", "C", "C", "C", "C", "C", "C", "C", "C", "C", "C", "C", "C", "C", "C", "C", "C", "C", "C", "C", "C", "C", "C", "C", "C", "C", "C", "C", "C", "C", "C", "C", "C", "C", "C", "C", "C", "C", "C", "C", "C", "C", "C", "C", "C", "C", "C", "C", "C", "C", "C", "C", "C", "C", "C", "C", "C", "C", "C", "C", "C", "C", "C", "C", "C", "C", "C", "C", "C", "C", "C", "O", "O", "O", "O", "Zr", "Cr", "Zr", "Cr", "Cr", "Cr", "Zr", "Cr", "Zr", "Cr", "Cr", "Cr", "Zr", "Cr", "Zr"], "cartesian_positions_angstrom": [[1.676, 1.943, -14.819], [0.388, 4.121, -14.725], [-0.855, 1.969, -14.727], [-2.174, 4.167, -13.169], [0.388, 2.687, -12.689], [2.79, 1.302, -12.366], [2.163, 3.114, -11.393], [0.905, 0.93, -11.393], [-0.329, 3.093, -11.002], [3.294, 1.002, -10.574], [1.827, 3.31, -10.024], [0.563, 1.123, -10.025], [0.424, 2.662, -9.927], [4.225, 0.466, -9.813], [2.474, 2.918, -8.566], [1.228, 0.76, -8.569], [0.009, 2.901, -8.453], [3.832, 0.694, -8.382], [-1.282, 3.648, -8.098], [2.516, 1.454, -8.077], [1.255, 3.622, -7.874], [0.009, 1.461, -7.876], [-1.266, 3.637, -6.47], [2.516, 1.459, -6.456], [1.264, 3.621, -6.385], [0.014, 1.458, -6.387], [2.511, 0.001, -5.931], [3.776, 2.186, -5.924], [-2.51, 4.358, -5.903], [1.269, 2.175, -5.886], [-1.265, 2.183, -4.369], [2.512, 0.003, -4.376], [-2.508, 4.355, -4.368], [1.269, 2.174, -4.358], [1.26, 0.724, -3.847], [0.003, 2.907, -3.862], [3.78, 0.722, -3.863], [2.518, 2.908, -3.847], [1.259, 0.727, -2.313], [0.0, 2.907, -2.313], [3.777, 0.727, -2.313], [2.518, 2.907, -2.313], [2.518, 1.454, -1.799], [1.259, 3.634, -1.799], [0.0, 1.454, -1.799], [-1.259, 3.634, -1.799], [2.518, 1.454, -0.257], [1.259, 3.634, -0.257], [0.0, 1.454, -0.257], [-1.259, 3.634, -0.257], [-1.259, 2.18, 0.257], [-2.518, 4.361, 0.257], [1.259, 2.18, 0.257], [0.0, 4.361, 0.257], [-1.259, 2.18, 1.799], [-2.518, 4.361, 1.799], [1.259, 2.18, 1.799], [0.0, 4.361, 1.799], [0.0, 2.907, 2.313], [1.259, 0.727, 2.313], [2.518, 2.907, 2.313], [3.777, 0.727, 2.313], [-0.005, 2.912, 3.845], [1.265, 0.727, 3.866], [2.524, 2.91, 3.869], [3.774, 0.729, 3.844], [-0.002, 1.456, 4.336], [1.254, 3.637, 4.342], [-1.254, 3.637, 4.403], [2.524, 1.455, 4.397], [0.006, 1.451, 5.823], [1.256, 3.634, 5.837], [-1.253, 3.625, 6.015], [2.517, 1.444, 6.009], [5.007, 0.013, 6.392], [1.231, 2.199, 6.397], [-1.235, 2.155, 6.471], [0.024, 4.343, 6.495], [4.532, 0.299, 7.835], [0.746, 2.466, 7.84], [-0.644, 1.824, 7.879], [0.606, 4.011, 7.958], [-2.308, 4.334, 8.943], [1.389, 2.01, 8.944], [-1.059, 2.066, 9.155], [0.188, 4.253, 9.236], [2.579, 2.872, 10.291], [0.131, 1.378, 10.588], [0.084, 4.312, 11.234], [-1.177, 2.132, 12.738], [1.326, 2.13, 12.724], [-2.441, 4.326, 12.725], [0.077, 4.316, 14.284], [2.597, 2.861, 14.79], [0.078, 1.408, 15.297], [-1.174, 3.582, 16.833], [1.338, 3.588, 16.839], [2.605, 1.406, 16.833], [0.095, 1.398, 18.374], [0.092, 4.308, 18.877], [2.616, 2.85, 19.403]]}}, {"contact_face": "(111)", "contact_strains_percent": [0.2, 0.2], "area_angstrom2": 22.0, "formula": "C72Cr13O8Zr8", "electron_barrier_eV": 3.81, "hole_barrier_eV": 1.48, "interface_energy_J_per_m2": -4.61, "rough_electron_barriers_at_the_semiconductors_upper_and_lower_faces_from_the_field_in_its_middle_eV": [3.75, 3.87], "k_mesh": [6, 6, 1], "largest_force_eV_per_angstrom": 0.205, "relaxation_settled": true, "thickest_mixed_layer_angstrom": 0.0, "contact_atoms": 21, "contact_atoms_over_3.6_angstrom_from_the_semiconductors": 15, "structure_from_the_learned_potential": {"lattice_angstrom": [[5.035, 0.0, 0.0], [-2.518, 4.361, 0.0], [3.647, -2.035, 35.784]], "species": ["Cr", "Cr", "Cr", "Zr", "Cr", "Zr", "O", "O", "O", "O", "C", "C", "C", "C", "C", "C", "C", "C", "C", "C", "C", "C", "C", "C", "C", "C", "C", "C", "C", "C", "C", "C", "C", "C", "C", "C", "C", "C", "C", "C", "C", "C", "C", "C", "C", "C", "C", "C", "C", "C", "C", "C", "C", "C", "C", "C", "C", "C", "C", "C", "C", "C", "C", "C", "C", "C", "C", "C", "C", "C", "C", "C", "C", "C", "C", "C", "C", "C", "C", "C", "C", "C", "O", "O", "O", "O", "Zr", "Zr", "Cr", "Cr", "Cr", "Cr", "Zr", "Cr", "Zr", "Cr", "Cr", "Cr", "Zr", "Cr", "Zr"], "cartesian_positions_angstrom": [[1.386, 3.57, -12.735], [0.127, 1.388, -12.737], [2.64, 1.392, -12.727], [-1.14, 3.574, -11.2], [3.919, 0.651, -10.534], [1.346, 2.136, -10.34], [-1.126, 3.56, -9.193], [2.703, 1.35, -9.122], [0.097, 1.311, -8.975], [1.435, 3.63, -8.975], [-0.662, 3.298, -7.941], [3.133, 1.108, -7.85], [-0.507, 1.753, -7.842], [0.754, 3.939, -7.841], [-1.218, 3.616, -6.439], [-0.016, 1.477, -6.427], [1.237, 3.652, -6.426], [2.562, 1.436, -6.414], [1.265, 2.186, -5.985], [0.01, 0.001, -5.99], [2.516, 0.001, -5.834], [-1.253, 2.19, -5.835], [1.264, 2.174, -4.388], [0.003, -0.006, -4.388], [3.779, 2.185, -4.338], [2.512, -0.002, -4.337], [1.254, 0.728, -3.856], [0.007, 2.903, -3.843], [3.781, 0.725, -3.846], [2.514, 2.906, -3.855], [1.259, 0.727, -2.313], [0.0, 2.907, -2.313], [3.777, 0.727, -2.313], [2.518, 2.907, -2.313], [2.518, 1.454, -1.799], [1.259, 3.634, -1.799], [0.0, 1.454, -1.799], [-1.259, 3.634, -1.799], [2.518, 1.454, -0.257], [1.259, 3.634, -0.257], [0.0, 1.454, -0.257], [-1.259, 3.634, -0.257], [-1.259, 2.18, 0.257], [-2.518, 4.361, 0.257], [1.259, 2.18, 0.257], [0.0, 4.361, 0.257], [-1.259, 2.18, 1.799], [-2.518, 4.361, 1.799], [1.259, 2.18, 1.799], [0.0, 4.361, 1.799], [0.0, 2.907, 2.313], [1.259, 0.727, 2.313], [2.518, 2.907, 2.313], [3.777, 0.727, 2.313], [0.0, 2.906, 3.844], [1.256, 0.728, 3.856], [2.517, 2.906, 3.845], [3.779, 0.727, 3.854], [-1.259, 3.627, 4.358], [1.258, 3.628, 4.359], [-0.0, 1.461, 4.373], [2.517, 1.457, 4.369], [-1.26, 3.627, 5.892], [1.263, 3.627, 5.892], [-0.001, 1.459, 5.919], [2.517, 1.461, 5.917], [2.519, 4.358, 6.388], [0.002, 4.357, 6.38], [3.776, 2.182, 6.448], [1.258, 2.183, 6.449], [5.038, -0.0, 7.877], [2.522, -0.002, 7.874], [-1.246, 2.186, 8.057], [1.266, 2.186, 8.06], [1.266, 0.691, 8.444], [3.775, 0.692, 8.447], [2.528, 2.936, 8.513], [0.01, 2.943, 8.525], [1.253, 0.131, 9.889], [3.789, 0.129, 9.889], [2.521, 3.602, 9.928], [0.003, 3.585, 9.979], [3.835, 0.884, 11.016], [1.204, 0.887, 11.015], [2.518, 3.094, 11.19], [-0.001, 3.038, 11.21], [2.52, 1.514, 12.399], [0.003, 0.108, 12.901], [0.005, 2.999, 13.005], [-1.264, 2.268, 14.826], [2.52, 0.094, 14.833], [1.273, 2.269, 14.83], [0.003, 0.091, 16.292], [2.519, 1.543, 16.849], [0.0, 2.995, 17.372], [2.517, 2.992, 18.914], [3.775, 0.814, 18.915], [1.258, 0.813, 18.916], [-0.0, 2.992, 20.471], [-0.002, 0.084, 20.964], [2.516, 1.537, 21.506]]}, "structure_relaxed_in_r2scan": {"lattice_angstrom": [[5.035, 0.0, 0.0], [-2.518, 4.361, 0.0], [3.69, -2.036, 35.675]], "species": ["Cr", "Cr", "Cr", "Zr", "Cr", "Zr", "O", "O", "O", "O", "C", "C", "C", "C", "C", "C", "C", "C", "C", "C", "C", "C", "C", "C", "C", "C", "C", "C", "C", "C", "C", "C", "C", "C", "C", "C", "C", "C", "C", "C", "C", "C", "C", "C", "C", "C", "C", "C", "C", "C", "C", "C", "C", "C", "C", "C", "C", "C", "C", "C", "C", "C", "C", "C", "C", "C", "C", "C", "C", "C", "C", "C", "C", "C", "C", "C", "C", "C", "C", "C", "C", "C", "O", "O", "O", "O", "Zr", "Zr", "Cr", "Cr", "Cr", "Cr", "Zr", "Cr", "Zr", "Cr", "Cr", "Cr", "Zr", "Cr", "Zr"], "cartesian_positions_angstrom": [[1.337, 3.599, -12.723], [0.067, 1.399, -12.721], [2.602, 1.402, -12.74], [-1.168, 3.578, -11.22], [3.91, 0.647, -10.578], [1.34, 2.13, -10.304], [-1.082, 3.53, -9.216], [2.71, 1.338, -9.133], [0.117, 1.29, -8.97], [1.453, 3.609, -8.97], [-0.649, 3.278, -7.945], [3.14, 1.093, -7.863], [-0.503, 1.733, -7.853], [0.76, 3.928, -7.852], [-1.229, 3.616, -6.445], [-0.018, 1.471, -6.433], [1.233, 3.64, -6.432], [2.554, 1.433, -6.425], [1.264, 2.176, -5.982], [0.002, -0.002, -5.999], [2.509, -0.002, -5.844], [-1.26, 2.187, -5.842], [1.264, 2.177, -4.386], [0.003, -0.003, -4.4], [3.774, 2.184, -4.343], [2.512, -0.001, -4.344], [1.254, 0.726, -3.86], [0.003, 2.905, -3.849], [3.78, 0.723, -3.852], [2.516, 2.911, -3.86], [1.259, 0.727, -2.313], [0.0, 2.907, -2.313], [3.777, 0.727, -2.313], [2.518, 2.907, -2.313], [2.518, 1.454, -1.799], [1.259, 3.634, -1.799], [0.0, 1.454, -1.799], [-1.259, 3.634, -1.799], [2.518, 1.454, -0.257], [1.259, 3.634, -0.257], [0.0, 1.454, -0.257], [-1.259, 3.634, -0.257], [-1.259, 2.18, 0.257], [-2.518, 4.361, 0.257], [1.259, 2.18, 0.257], [0.0, 4.361, 0.257], [-1.259, 2.18, 1.799], [-2.518, 4.361, 1.799], [1.259, 2.18, 1.799], [0.0, 4.361, 1.799], [0.0, 2.907, 2.313], [1.259, 0.727, 2.313], [2.518, 2.907, 2.313], [3.777, 0.727, 2.313], [-0.0, 2.906, 3.849], [1.257, 0.733, 3.86], [2.516, 2.906, 3.85], [3.776, 0.733, 3.86], [-1.26, 3.632, 4.357], [1.258, 3.632, 4.358], [-0.001, 1.462, 4.376], [2.517, 1.46, 4.378], [-1.259, 3.632, 5.892], [1.258, 3.632, 5.894], [-0.001, 1.467, 5.925], [2.516, 1.465, 5.929], [2.518, 4.362, 6.384], [-0.0, 4.359, 6.392], [3.776, 2.191, 6.457], [1.257, 2.191, 6.457], [5.035, 0.008, 7.876], [2.518, 0.007, 7.888], [-1.255, 2.189, 8.064], [1.263, 2.188, 8.065], [1.259, 0.696, 8.455], [3.776, 0.697, 8.455], [2.522, 2.942, 8.519], [0.004, 2.942, 8.531], [1.247, 0.123, 9.903], [3.787, 0.123, 9.902], [2.517, 3.599, 9.935], [-0.001, 3.581, 9.981], [3.833, 0.872, 11.026], [1.202, 0.868, 11.031], [2.516, 3.102, 11.197], [-0.001, 3.024, 11.216], [2.52, 1.529, 12.366], [0.001, 0.1, 12.95], [0.004, 2.99, 12.999], [-1.277, 2.253, 14.783], [2.523, 0.098, 14.769], [1.283, 2.257, 14.791], [-0.001, 0.09, 16.255], [2.516, 1.546, 16.811], [-0.0, 3.0, 17.304], [2.514, 3.004, 18.842], [3.772, 0.822, 18.846], [1.256, 0.822, 18.839], [-0.01, 3.006, 20.379], [-0.009, 0.098, 20.89], [2.509, 1.55, 21.396]]}}], "run_times": ["structure search with the learned potential PET-MAD, 2 runs (101 atoms): 810 to 821 s each on 16 vCPUs (AMD EPYC).", "r²SCAN relaxation in our DFT code, 2 runs (101 atoms): 190 to 404 s each on 16 vCPUs (AMD EPYC, Intel Xeon).", "r²SCAN single point in our DFT code, 2 runs (101 atoms): 420 to 476 s each on 16 vCPUs (Intel Xeon)."]}